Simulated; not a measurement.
{"material": "amorphous SiO₂/largely crystalline HfO₂ with an oxide layer of 75% Y and 25% Mg", "family": "dipole layers between amorphous silica and largely crystalline hafnia", "design": {"dopant": "Mg", "codopant": "Y", "share": 75}, "added_cations_1e14_per_cm2": {"Mg": 1.81, "Y": 5.44}, "method": "Learned potentials made this structure. NEP89 quenched the two films, and PET-MAD relaxed them, and then, with every mass set to 25 u, melted the middle of the stack at 5000 K, held it at 3200 K for 4.5 ps, cooled it to 1400 K in 9 ps and then to 100 K, and relaxed it. r²SCAN at 500 eV (PAW, Γ point, dipole correction) then relaxed it for up to 12 steps, towards 0.12 eV/Å. Atoms tagged 0 stayed where the potentials put them, and those tagged 2 moved as one body. The undoped stacks' and crystalline oxides' values were calculated beforehand in the DFT code, with the same PAW files. A threshold shift is the vacuum step of a blank, which is the same stack with a layer of HfO₂, less this stack's.", "check_against_measurements": "This method missed its check: for six elements, differences between mean shifts were 0.32 V off, where 0.25 was allowed and predicting no change gives 0.44. That supports a large change's direction, and not its size. The other quantities are unchecked. Measured with Y alone, in other stacks: −0.14 V for 0.1 nm of its oxide, and −0.22 V for 0.7 nm (Zheng et al., IEEE Transactions on Electron Devices, 2022).", "limits": "There is no silicon channel, gate metal or fixed charge, and the layer was put at the interface by hand. The potentials have no explicit long-range electrostatics. PET-MAD's energies favour large dipoles more than r²SCAN's do, so it probably exaggerates differences between layers. The slab's free faces can set its gap. The melt's height is fixed by an assumed volume for each oxide, which the added thickness mostly repeats.", "note": "This is one small glass. Its step scatters from glass to glass by 0.6 to 1.2 V, depending on the layer, so only the mean of many is a prediction. A state's shares are as the DFT code divides it among the atoms, and another division would give other shares.", "zero_of_the_shifts": "The blank only adds HfO₂ to HfO₂, which should shift nothing, yet its vacuum step lies 0.26 ± 0.05 V from that of the stack with no layer, for an unknown cause. So the zero of these shifts is unsure by about that much, and those from the blank were mostly more negative than the measured ones.", "threshold_shift_of_all_cells_V": {"mean": -0.417, "standard_error": 0.074, "cells": 127, "mean_from_the_stack_with_no_layer": -0.151}, "r2SCAN": {"vacuum_step_hafnia_less_silica_eV": -1.346, "slab_gap_eV": 3.438, "highest_filled_state_shares": {"Si": 0.04, "O": 0.95, "Hf": 0.0, "Mg": 0.0, "Y": 0.01}, "lowest_empty_state_shares": {"Si": 0.0, "O": 0.45, "Hf": 0.53, "Mg": 0.01, "Y": 0.02}, "threshold_shift_V": 0.949, "largest_force_left_eV_per_angstrom": 0.354, "dopants": {"Mg": {"effective_coordination_number": 4.47, "oxygen_bond_angstrom": 2.054, "share_of_its_oxygens_on_Si": 0.33, "share_of_its_oxygens_on_Hf": 0.56}, "Y": {"effective_coordination_number": 5.31, "oxygen_bond_angstrom": 2.257, "share_of_its_oxygens_on_Si": 0.38, "share_of_its_oxygens_on_Hf": 0.62}}, "Si_O_Si_bridges": 44, "oxygens_on_one_Si": 10, "O_O_bonds": 0}, "structure_from_the_learned_potentials": {"cell_angstrom": [10.5, 10.5, 30.0], "elements": "Si O O Si Si Si Si O O Si Si O Si O O O O O O Si O O Si O O O O Si O Si O Si O O O O O O Si O O O Si O Si O Si Si O Si O Si Si O O Si O O O O O O O Si O Si O O O O O O O O O O Hf O O O O O O Hf Hf O Hf Hf Hf Hf O Hf O O Hf Hf Hf O O O O O O Hf Hf O O O O O O O Hf O O Hf O O O O O Hf O Hf O O O O O O O Hf O Hf O Hf Hf O O O Hf O Hf Hf O O O O O Mg O O Y Y Y Y O O Y Mg O Y O", "tags": "1110011111001010100011011001101010001010101110000111001010011011011101011112112112111111121112112111212211211121221112212111221212211211211122111111111111111111111", "positions_angstrom": [[9.816, 9.946, 14.049], [4.602, 4.806, 10.696], [2.721, 8.575, 11.382], [3.596, 3.694, 6.703], [5.059, 10.08, 8.522], [7.932, 4.456, 12.095], [0.91, 7.267, 14.13], [8.213, 6.013, 11.792], [0.569, 3.287, 14.211], [2.343, 7.006, 11.661], [6.963, 6.134, 8.29], [6.933, 4.547, 8.58], [9.5, 0.587, 11.283], [4.485, 0.013, 5.312], [8.923, 3.987, 13.272], [4.47, 0.942, 7.826], [10.085, 2.022, 11.761], [0.477, 1.61, 7.97], [4.698, 9.013, 7.375], [1.615, 8.083, 7.161], [4.168, 3.34, 12.753], [10.178, 5.74, 9.444], [4.222, 6.594, 6.655], [0.712, 4.359, 11.685], [8.193, 3.661, 10.721], [10.227, 4.294, 7.312], [6.672, 10.283, 8.689], [3.962, 9.602, 11.526], [1.904, 2.05, 12.575], [5.058, 1.201, 6.309], [10.27, 0.764, 14.89], [3.952, 9.093, 5.911], [10.046, 0.078, 9.835], [4.401, 7.62, 5.375], [2.312, 8.982, 5.952], [0.42, 6.954, 7.089], [0.144, 6.084, 14.882], [8.428, 6.353, 7.587], [4.446, 3.486, 9.774], [5.656, 6.439, 7.398], [0.975, 7.137, 12.553], [4.059, 3.789, 8.25], [3.373, 2.173, 11.972], [3.342, 2.474, 10.396], [7.26, 3.256, 9.486], [4.502, 2.638, 5.858], [7.608, 0.792, 7.79], [0.862, 3.185, 7.787], [8.03, 2.126, 8.662], [7.036, 7.054, 11.344], [8.223, 9.919, 14.442], [0.912, 4.983, 10.191], [9.959, 5.845, 7.828], [2.048, 3.235, 6.686], [7.921, 0.765, 11.389], [10.395, 0.1, 8.223], [6.832, 6.937, 9.71], [1.39, 3.783, 9.213], [3.802, 5.15, 6.054], [4.517, 9.758, 10.007], [3.947, 0.643, 12.152], [8.996, 0.065, 7.361], [2.41, 7.451, 14.842], [4.799, 5.012, 12.374], [0.916, 9.347, 7.962], [0.577, 2.984, 12.557], [5.829, 2.636, 9.897], [4.874, 9.022, 12.725], [6.688, 1.162, 6.474], [1.996, 6.187, 10.326], [2.917, 7.122, 7.57], [5.738, 6.515, 12.242], [1.329, 0.677, 20.562], [1.411, 3.401, 19.944], [2.61, 6.825, 17.384], [6.735, 0.209, 24.688], [7.032, 5.31, 16.994], [0.896, 1.249, 17.831], [8.664, 5.985, 23.048], [9.066, 7.434, 20.83], [4.729, 5.156, 14.266], [9.929, 3.945, 22.306], [6.279, 5.911, 21.795], [9.585, 6.967, 18.781], [10.449, 3.688, 18.329], [4.09, 1.511, 17.826], [2.774, 7.291, 19.332], [1.203, 1.938, 15.832], [0.172, 2.311, 21.286], [5.262, 5.785, 23.557], [10.033, 5.229, 19.672], [5.556, 2.3, 21.792], [7.55, 4.092, 15.479], [3.575, 9.376, 23.516], [5.156, 9.396, 20.164], [10.327, 5.902, 21.703], [7.601, 7.563, 22.342], [7.058, 2.136, 17.6], [9.224, 5.293, 17.268], [6.589, 2.124, 20.06], [6.647, 4.786, 24.531], [7.562, 7.058, 18.424], [0.367, 7.486, 22.812], [5.495, 9.828, 23.497], [5.797, 6.324, 19.899], [6.503, 8.151, 20.795], [7.408, 2.652, 22.598], [3.566, 8.092, 21.125], [6.407, 6.837, 15.952], [4.877, 7.858, 18.808], [1.986, 2.448, 22.432], [0.898, 7.449, 19.993], [2.739, 0.52, 22.26], [6.06, 7.856, 23.668], [1.463, 3.864, 17.023], [9.575, 4.424, 15.118], [4.231, 2.926, 20.234], [6.38, 0.241, 21.88], [4.62, 4.072, 22.534], [2.221, 10.473, 15.921], [3.508, 6.517, 24.06], [2.907, 4.067, 21.299], [3.831, 5.623, 19.974], [2.532, 0.785, 18.924], [8.543, 9.242, 22.959], [9.887, 0.777, 22.403], [0.229, 8.69, 14.646], [8.899, 2.372, 24.637], [6.154, 1.512, 14.633], [1.835, 5.611, 22.025], [4.455, 1.263, 23.084], [7.895, 0.922, 19.121], [9.447, 2.329, 19.564], [8.177, 0.901, 23.518], [9.751, 2.82, 16.456], [10.166, 9.297, 21.657], [8.301, 4.028, 23.733], [0.075, 8.304, 17.479], [9.301, 10.018, 19.877], [6.496, 4.736, 18.959], [2.458, 7.644, 22.815], [1.453, 9.575, 22.564], [5.436, 2.924, 18.513], [1.861, 8.566, 16.539], [3.859, 0.371, 20.579], [6.411, 4.173, 12.587], [7.379, 8.507, 11.845], [3.051, 2.573, 15.371], [3.39, 6.157, 12.551], [10.203, 10.128, 18.121], [6.252, 10.191, 18.784], [5.116, 4.234, 16.923], [6.627, 8.725, 17.11], [8.097, 1.431, 15.746], [4.312, 0.775, 15.669], [3.214, 4.724, 15.957], [8.42, 10.422, 17.338], [5.035, 9.204, 15.731], [4.839, 7.396, 14.211], [5.888, 3.492, 14.342], [10.041, 10.035, 12.46], [6.754, 10.289, 12.779], [2.553, 9.339, 18.452]]}, "structure_after_r2SCAN": {"cell_angstrom": [10.5, 10.5, 30.0], "elements": "Si O O Si Si Si Si O O Si Si O Si O O O O O O Si O O Si O O O O Si O Si O Si O O O O O O Si O O O Si O Si O Si Si O Si O Si Si O O Si O O O O O O O Si O Si O O O O O O O O O O Hf O O O O O O Hf Hf O Hf Hf Hf Hf O Hf O O Hf Hf Hf O O O O O O Hf Hf O O O O O O O Hf O O Hf O O O O O Hf O Hf O O O O O O O Hf O Hf O Hf Hf O O O Hf O Hf Hf O O O O O Mg O O Y Y Y Y O O Y Mg O Y O", "tags": "1110011111001010100011011001101010001010101110000111001010011011011101011112112112111111121112112111212211211121221112212111221212211211211122111111111111111111111", "positions_angstrom": [[9.772, 9.842, 13.946], [4.585, 4.762, 10.662], [2.653, 8.577, 11.316], [3.596, 3.694, 6.703], [5.059, 10.08, 8.522], [7.939, 4.426, 12.072], [0.912, 7.19, 14.008], [8.23, 5.988, 11.813], [0.62, 3.277, 14.154], [2.333, 6.992, 11.57], [6.963, 6.134, 8.29], [6.933, 4.547, 8.58], [9.449, 0.551, 11.252], [4.485, 0.013, 5.312], [8.958, 3.908, 13.212], [4.47, 0.942, 7.826], [10.054, 1.968, 11.75], [0.477, 1.61, 7.97], [4.698, 9.013, 7.375], [1.615, 8.083, 7.161], [4.171, 3.284, 12.687], [10.158, 5.74, 9.446], [4.222, 6.594, 6.655], [0.712, 4.347, 11.652], [8.204, 3.653, 10.692], [10.227, 4.294, 7.312], [6.672, 10.283, 8.689], [3.902, 9.585, 11.48], [1.871, 2.022, 12.51], [5.058, 1.201, 6.309], [10.233, 0.713, 14.675], [3.952, 9.093, 5.911], [10.017, 0.062, 9.816], [4.401, 7.62, 5.375], [2.312, 8.982, 5.952], [0.42, 6.954, 7.089], [0.136, 6.025, 14.793], [8.428, 6.353, 7.587], [4.439, 3.436, 9.755], [5.656, 6.439, 7.398], [0.94, 7.084, 12.434], [4.059, 3.789, 8.25], [3.346, 2.132, 11.931], [3.34, 2.402, 10.352], [7.251, 3.252, 9.472], [4.502, 2.638, 5.858], [7.608, 0.792, 7.79], [0.862, 3.185, 7.787], [8.03, 2.126, 8.662], [7.059, 7.024, 11.338], [8.2, 9.75, 14.452], [0.903, 4.986, 10.165], [9.959, 5.845, 7.828], [2.048, 3.235, 6.686], [7.875, 0.738, 11.401], [10.395, 0.1, 8.223], [6.86, 6.938, 9.71], [1.39, 3.783, 9.213], [3.802, 5.15, 6.054], [4.498, 9.767, 9.993], [3.894, 0.598, 12.167], [8.996, 0.065, 7.361], [2.408, 7.396, 14.71], [4.801, 4.965, 12.322], [0.916, 9.347, 7.962], [0.546, 2.966, 12.5], [5.832, 2.61, 9.888], [4.837, 8.964, 12.621], [6.688, 1.162, 6.474], [2.009, 6.171, 10.238], [2.917, 7.122, 7.57], [5.742, 6.464, 12.18], [1.138, 0.207, 20.297], [1.416, 2.752, 19.677], [2.304, 6.65, 17.218], [6.521, -0.28, 24.454], [6.976, 5.264, 16.85], [0.955, 1.129, 17.629], [8.45, 5.496, 22.814], [8.872, 6.936, 20.589], [4.688, 5.103, 14.149], [9.715, 3.456, 22.073], [6.022, 5.465, 21.584], [9.557, 6.75, 18.542], [10.49, 3.416, 18.136], [4.066, 1.286, 17.604], [2.499, 7.262, 19.095], [1.246, 1.764, 15.638], [-0.02, 1.793, 21.103], [5.048, 5.296, 23.324], [10.305, 5.002, 19.469], [5.344, 1.804, 21.552], [7.559, 3.988, 15.397], [3.361, 8.888, 23.282], [5.231, 9.144, 19.752], [10.102, 5.417, 21.516], [7.387, 7.074, 22.108], [6.961, 1.967, 17.381], [9.222, 5.081, 17.188], [6.392, 1.763, 19.814], [6.433, 4.298, 24.298], [7.679, 7.023, 17.963], [0.153, 6.997, 22.578], [5.281, 9.339, 23.264], [5.246, 6.001, 19.821], [6.28, 7.718, 20.559], [7.194, 2.163, 22.364], [3.449, 7.412, 20.982], [6.475, 6.712, 15.651], [4.575, 7.58, 18.654], [1.772, 1.96, 22.199], [0.666, 7.601, 19.846], [2.525, 0.031, 22.027], [5.846, 7.367, 23.434], [1.506, 3.685, 16.899], [9.585, 4.359, 15.054], [3.976, 2.42, 19.953], [6.166, -0.248, 21.647], [4.406, 3.583, 22.301], [2.216, 10.335, 15.617], [3.294, 6.028, 23.826], [2.72, 3.669, 21.069], [3.413, 5.187, 19.668], [2.519, 0.955, 18.91], [8.329, 8.754, 22.725], [9.673, 0.288, 22.169], [0.194, 8.601, 14.542], [8.685, 1.884, 24.404], [6.164, 1.447, 14.476], [1.621, 5.122, 21.792], [4.241, 0.774, 22.85], [7.856, 0.685, 18.853], [9.367, 2.053, 19.359], [7.963, 0.412, 23.285], [9.777, 2.698, 16.303], [9.991, 8.794, 21.388], [8.087, 3.539, 23.499], [-0.104, 8.196, 17.298], [9.077, 9.721, 19.724], [6.279, 4.677, 18.794], [2.244, 7.155, 22.582], [1.239, 9.086, 22.33], [5.37, 2.735, 18.252], [1.689, 8.503, 16.376], [3.72, -0.12, 20.351], [6.42, 4.139, 12.558], [7.379, 8.46, 11.896], [3.085, 2.438, 15.201], [3.385, 6.157, 12.456], [10.379, 9.992, 18.248], [6.374, 9.792, 18.365], [5.091, 4.074, 16.675], [7.169, 8.682, 16.487], [8.118, 1.429, 15.554], [4.327, 0.602, 15.449], [3.147, 4.59, 15.738], [8.659, 10.461, 17.15], [5.346, 9.176, 15.418], [4.831, 7.342, 14.09], [5.843, 3.424, 14.286], [9.962, 9.922, 12.363], [6.684, 10.244, 12.762], [2.329, 9.234, 18.205]]}, "run_times": ["melt and quench of 2 cells with the learned potential PET-MAD, 64 runs (163 atoms): 2,088 to 6,359 s each on 4 vCPUs (AMD EPYC, Intel Xeon).", "r²SCAN relaxation, 127 runs (163 atoms): 118 to 863 s each on 16 vCPUs (AMD EPYC, Intel Xeon).", "HSE06 single point, 4 runs (163 atoms): 732 to 803 s each on 16 vCPUs (AMD EPYC, Intel Xeon)."]}